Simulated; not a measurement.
{"formula": "AgZn2AlTe4", "space_group": "I-42m", "property": "pair of antisites", "of": {"defect": "Ag and Zn on each other's sites", "charge": 0}, "method": {"name": "r²SCAN+rVV10 supercell, relaxed in a fixed cell", "program": "dft", "known_error": "It wasn't checked against measurement; in our tests larger cells changed it by up to 0.52 eV, and may change it by more where the two atoms aren't neighbours or leave their sites."}, "notes": ["Two nearby atoms of unlike elements, from among Ag, Al, Te and Zn, were exchanged in a supercell of 64 atoms that repeats every 12.4 Å, and all atoms were relaxed in the fixed cell.", "Only the neutral defect was calculated, though in a crystal with a gap a charged one may cost less.", "The values leave out spin–orbit coupling.", "The remaining notes are on the crystal's structure and ground state.", "r²SCAN+rVV10 puts Cu's and Ag's filled d levels too high, so such a compound's gap is typically 0.6 to 1.1 eV too narrow, and can close.", "With spin–orbit coupling a gap in r²SCAN+rVV10 is usually too narrow, so it needn't be nearer the real one than the gap without."], "values": {"energy_to_exchange_two_nearby_atoms_eV": 0.27}, "structure": {"cell": {"a": 6.202, "c": 12.129}, "sites": [["Ag", "2a", 0, 0, 0], ["Zn", "4d", 0, 0.5, 0.25], ["Al", "2b", 0, 0, 0.5], ["Te", "8i", 0.2406, 0.2406, 0.3719]], "relaxed_in": "r²SCAN+rVV10", "starting_structure": "a calculated one, made by putting other elements into a structure from the Materials Project or the Crystallography Open Database and relaxing it with the learned potential PET-OMat"}, "ground_state": {"method": "r²SCAN+rVV10", "program": "dft", "energy_above_hull_meV_per_atom": 5, "magnetic_order": "none"}, "notes_on_the_results": {"notes": ["The cheapest pair that stays exchanged is Ag–Zn (4.34 Å), whose exchange takes 0.27 eV.", "The mean distance to the atoms that were nearest to each site goes from 2.76 to 2.66 Å with Zn on Ag's site (4 Te) and from 2.65 to 2.74 Å with Ag on Zn's site (4 Te).", "The crystal's gap in r²SCAN+rVV10 is 1.62 eV, and the swap leaves no level deep in it, and no free electrons or holes.", "A learned potential (PET-OMat) gave DFT its first guesses, and found no other low minimum by pushing the atoms around this pair, leaving aside any in which it goes back. Also relaxed: Al–Zn (4.34 Å), 0.04 eV higher; Ag–Al (4.39 Å), 0.95 eV higher; Te–Zn (2.65 Å), 4.36 eV higher; Te–Zn (5.05 Å) from a pushed guess, 5.46 eV higher; Te–Zn (5.19 Å), 5.51 eV higher; Te–Zn (5.05 Å) from its first guess, 5.54 eV higher; Te–Zn (5.08 Å), 5.72 eV higher; Al–Te (5.18 Å), 6.28 eV higher; Al–Te (5.05 Å), 6.42 eV higher. Al–Te (2.62 Å) doesn't count, since on relaxing one of the two atoms goes back to its own site. A further pair was relaxed only with that potential, which puts Ag–Te (2.76 Å) higher, though it can misrank them."]}, "run_times": {"this_property": ["The learned potential PET-OMat, relaxations of a supercell with an antisite pair, 2 runs (64 atoms): 65 s (6 defect positions) and 1.8 min (5 defect positions) on 16 vCPUs (AMD EPYC).", "r²SCAN+rVV10 relaxation in a fixed cell, 13 runs (64 atoms, 9 k-points): from 82 s (4 steps) to 7.5 min (14 steps) on 16 vCPUs (Intel Xeon), summing to 46 min.", "r²SCAN+rVV10 single point, 27 runs (64 atoms): from 52 s (16 k-points) to 3.8 min (9 k-points, spin-polarised) on 16 vCPUs, summing to 57 min.", "r²SCAN+rVV10 single point, 2 runs (8 atoms): 11 s (72 k-points) and 12 s (128 k-points) on 4 vCPUs (Intel Xeon).", "Together these used 28 vCPU-hours.", "Its runs, timed or not, include those on the perfect crystal."]}}